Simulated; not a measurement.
{"property": "core-level binding energies and their shifts (XPS)", "surface": "bare monoclinic ZrO₂(-111)", "species": "SiH2I2 (diiodosilane), after a reaction on the surface. It is split into H2ISi (bonded to the surface's O and Zr) and I (bonded to the surface's Zr). Within the adsorbate 1 I–Si bond opened.", "structure_from": "r²SCAN+rVV10 in our DFT code relaxed it, after a search with a learned potential. That search was for the whole adsorbate and met this product on the way, so other products may lie lower, and the barrier to it wasn't calculated. In that functional it lies at -2.89 eV from the clean slab and the free adsorbate.", "series": ["Core levels of the products of the adsorption of the disubstituted silanes, SiH2X2, on bare monoclinic ZrO₂(-111), changing the group X", "Core levels of the products of the adsorption of SiH2I2 on bare oxides, changing the oxide", "Core levels of the products of the adsorption of SiH2I2 on monoclinic ZrO₂(-111), changing how the surface is ended"], "slab": "The slab was cut from the bulk crystal, with 3 trilayers, of which the lowest is held. Its back is bare and relaxed. Here its cell has 72 O, 36 Zr, Si, 2 H and 2 I in all, on 1.33 nm², which makes 0.75 of the added species per nm².", "definition": "A binding energy is the energy that takes one electron out of that atom's core shell, with the other electrons relaxed and the nuclei held, as in the main line of an X-ray photoelectron spectrum (XPS). It counts from the clean face's vacuum level, with the substrate's own lines held where they are on the clean face, as spectra are aligned in practice. A measured spectrum counts from the sample's Fermi level, and so lies several eV lower, so it's the distances between the lines here, the substrate's included, that compare with one. A shift is this line less the other, so that a positive one is a higher binding energy. Its initial-state part is the change in the depth of the shell's Kohn–Sham level without a hole, and its final-state part is the rest, which is negative where the hole is better screened. Satellites, multiplets and vibrations are left out.", "method": "Plane-wave PAW DFT in VASP 6.6.1, in r²SCAN, HSE06 and PBEsol, all on that one structure, with a cutoff of 450 eV, real-space projectors, Gaussian smearing of 0.05 eV, the Γ point, and the Coulomb kernel cut off across the vacuum. The PAW files are O, Zr_sv, Si_GW, H and I. Each energy is the difference of two self-consistent total energies, with and without the hole (ΔSCF). The hole is spherical and has no spin, and the rest of the core is frozen. The runs have no spin. The electron leaves the slab. Our own classical correction turns the thin slab, with a hole in every cell, into a thick solid with one hole. It treats the hole as a charge in a layered dielectric (after Komsa and Pasquarello, Phys. Rev. Lett. 110, 095505, 2013), whose permittivity is the slab's own answer to a field in r²SCAN. With a hole the bands' fillings are held, with few or no empty bands, so VASP's warnings of too few bands and of their order are expected. The energy is minimised until a step gains under 3 meV, or for at most 16 steps (twice, if those still gain over 30), in PBEsol from the ground state's orbitals, and then in each other functional from the last one's. That aims at the state which grows out of the ground state, though where the hole pulls an empty level down, electrons can drift into it. Charges are Bader's, from critic2, and count the hole's own. They're only a rough guide to a shift, since a hole makes its atom's basin swell, and the border between two atoms of one element moves easily. So a species' gain of Bader electrons overstates what the hole draws from the slab, most of all where its atom is bonded to the surface. A bond here is a distance within about 0.4 Å of the sum of two covalent radii. For H that is 0.3 Å, so a line's fragment may be named without an H that bridges to the surface.", "scale": "The calculation gives only differences, so each functional is made to match one measured line of each element, which no shift depends on: Si 2p3/2 at 107.1 eV in SiH4 gas (our estimate from the 107.3 eV that Ozaki et al., 2016 give for Si 2p, which we take for the doublet's centre); I 3d5/2 at 627.56 eV in HI gas (as given by Beach, 1985); Zr 3d5/2 at 178.8 eV from the Fermi level in zirconium (as given by the X-Ray Data Booklet), with HSE06 made to match r²SCAN on ZrCl4 gas instead; O 1s at 539.9 eV in H2O gas (as given by Ozaki et al., 2016). ", "known_errors": "Our lab check was on OH, water and small molecules on oxides, half of them on TiO₂. r²SCAN missed 14 measured shifts between two lines of one element in one sample by 0.30 eV on average, or 11% of their mean size (HSE06 by 0.31 eV and PBEsol by 0.29 eV), and by 1.1 at most, and had the right sign in 14 of the 14 of 0.2 eV or more. It missed 4 distances between lines of unlike elements by 0.34 eV on average, or 0.16% (HSE06 by 0.26 eV and PBEsol by 0.53 eV), and by 0.5 at most. That met our own marks. It had no case like this one, with such a species on this sort of substrate, so these values' errors may be larger. A transition metal's own line in a compound is less sure: r²SCAN missed 6 measured shifts of Ti, Cr, Fe and Co between gases by 0.45 eV on average, or 18% (HSE06 by 0.30 eV). The scale of Zr is set in a metallic crystal, and carries over to other materials less well. On such scales r²SCAN's binding energies of gases were off from measurements by -0.1 to +0.1 eV for Sn, -1.2 to -0.3 eV for Ti, -1.1 to -0.3 eV for Cr, +0.3 to +0.4 eV for Fe and +0.2 to +0.9 eV for Co (at most 0.3%), and no other element was tested. A distance between such a line and another element's has that error too, and shifts between like compounds should be surer. On the molecules by which we chose the PAW files, r²SCAN's shifts differed on average from those of all-electron PySCF, whose whole core relaxes, by 0.18 eV for Si (7%; 6 molecules; 0.11 eV in the final-state part alone), 0.05 eV for I (1%; 3 molecules; 0.32 eV in the final-state part alone), 0.05 eV for Zr (2%; 4 molecules; 0.05 eV in the final-state part alone) and 0.03 eV for O (2%; 8 molecules; 0.05 eV in the final-state part alone). In tests on a few insulators and semiconductors, a line moved by 0.03 eV on average and 0.16 at most with the holes twice as far apart, at the same coverage (21 holes, in PBEsol); by 0.03 eV on average and 0.10 at most with a thicker slab (9 holes, in PBEsol); by 0.01 eV on average and 0.08 at most with a finer k-mesh (15 holes, in PBEsol); by 0.03 eV on average and 0.13 at most with a cutoff of 600 eV and exact projectors (9 holes, in r²SCAN). Between our thin slabs of one compound, the distance of the substrate's own lines from each other varies by up to about 0.4 eV (0.7 in SrTiO₃). No shift of a surface species from a free molecule was checked against measurements, and such a one also has the error of the face's vacuum level. The lines are for this coverage, and include the field of the species in the other cells. In three PBEsol tests outside metals, a quarter of the coverage moved a line by 0.14 to 0.37 eV, or 14 to 27% of the species' change to the vacuum level. A line also depends on its structure: bonds 0.02 Å shorter moved one molecule's Hf 4f by 0.22 eV.", "substrate": {"about": "Its own lines are of a hole on one atom near the clean slab's middle, which is only 4 Å under its outermost atoms, moved by their initial-state shifts to the mean of that element's atoms there.", "binding_energy_eV": {"Zr 3d5/2": {"r²SCAN": 186.73, "HSE06": 186.76, "PBEsol": 186.43}, "O 1s": {"r²SCAN": 535.15, "HSE06": 535.18, "PBEsol": 535.34}}, "standard_deviation_of_those_atoms'_levels_in_r²SCAN_eV": {"Zr": 0.09, "O": 0.29}, "electronic_permittivity_in_the_slab's_middle_in_r²SCAN": 4.9, "change_of_the_vacuum_level_from_the_clean_face's_in_r²SCAN_eV": 0.17}, "lines": [{"line": "Si 2p3/2", "atom": "Si1", "which_is": "Si in H2ISi, bonded to 2 H and I, and to O of the surface", "atoms_like_it_with_itself": 1, "bond_lengths_ang": {"H": [1.48, 1.48], "I": [2.51], "surface O": [1.62]}, "height_over_the_clean_face's_outermost_heavy_atom_ang": 1.7, "binding_energy_eV": {"r²SCAN": 106.87, "HSE06": 106.97, "PBEsol": 106.78}, "shifts": [{"from": "free SiH2I2's Si bonded to 2 H and 2 I", "eV": {"r²SCAN": -1.15, "HSE06": -1.11, "PBEsol": -1.19}, "initial-state_part_in_r²SCAN_eV": -0.36, "final-state_part_in_r²SCAN_eV": -0.79}], "in_r²SCAN": {"bader_charge_without_and_with_the_hole_e": [2.67, 1.91], "species'_gain_of_bader_electrons_with_the_hole": 0.3, "correction_for_the_hole's_images_already_included_eV": 2.58}}, {"line": "I 3d5/2", "atom": "I2", "which_is": "I, bonded to 2 Zr of the surface", "atoms_like_it_with_itself": 1, "bond_lengths_ang": {"surface Zr": [3.02, 3.31]}, "height_over_the_clean_face's_outermost_heavy_atom_ang": 1.4, "binding_energy_eV": {"r²SCAN": 623.97, "HSE06": 624.02, "PBEsol": 624.08}, "shifts": [{"from": "free SiH2I2's I bonded to Si", "eV": {"r²SCAN": -2.67, "HSE06": -2.63, "PBEsol": -2.57}, "initial-state_part_in_r²SCAN_eV": -1.12, "final-state_part_in_r²SCAN_eV": -1.55}], "in_r²SCAN": {"bader_charge_without_and_with_the_hole_e": [-0.63, 0.07], "species'_gain_of_bader_electrons_with_the_hole": 0.27, "correction_for_the_hole's_images_already_included_eV": 2.44}}, {"line": "I 3d5/2", "atom": "I3", "which_is": "I in H2ISi, bonded to Si, and to Zr of the surface", "atoms_like_it_with_itself": 1, "bond_lengths_ang": {"Si": [2.51], "surface Zr": [3.3]}, "height_over_the_clean_face's_outermost_heavy_atom_ang": 2.0, "binding_energy_eV": {"r²SCAN": 625.5, "HSE06": 625.54, "PBEsol": 625.5}, "shifts": [{"from": "free SiH2I2's I bonded to Si", "eV": {"r²SCAN": -1.14, "HSE06": -1.1, "PBEsol": -1.15}, "initial-state_part_in_r²SCAN_eV": 0.05, "final-state_part_in_r²SCAN_eV": -1.19}], "in_r²SCAN": {"bader_charge_without_and_with_the_hole_e": [-0.57, 0.1], "species'_gain_of_bader_electrons_with_the_hole": 0.18, "correction_for_the_hole's_images_already_included_eV": 2.6}}, {"line": "Zr 3d5/2", "atom": "Zr4", "which_is": "surface Zr bonded to 6 O, and to I of the species", "atoms_like_it_with_itself": 3, "bond_lengths_ang": {"O": [2.06, 2.14, 2.15, 2.18, 2.2, 2.2], "species I": [3.02]}, "height_over_the_clean_face's_outermost_heavy_atom_ang": -1.3, "binding_energy_eV": {"r²SCAN": 186.69, "HSE06": 186.72, "PBEsol": 186.37}, "shifts": [{"from": "the substrate's own line", "eV": {"r²SCAN": -0.04, "HSE06": -0.05, "PBEsol": -0.05}, "initial-state_part_in_r²SCAN_eV": 0.06, "final-state_part_in_r²SCAN_eV": -0.1}], "in_r²SCAN": {"bader_charge_without_and_with_the_hole_e": [2.59, 2.58], "range_of_the_like_atoms'_initial-state_shifts_from_this_one_eV": [-0.18, 0.17], "correction_for_the_hole's_images_already_included_eV": 2.25}}, {"line": "O 1s", "atom": "O5", "which_is": "surface O bonded to 2 Zr, and to Si of the species", "atoms_like_it_with_itself": 1, "bond_lengths_ang": {"Zr": [2.24, 2.28], "species Si": [1.62]}, "height_over_the_clean_face's_outermost_heavy_atom_ang": 0.2, "binding_energy_eV": {"r²SCAN": 536.37, "HSE06": 536.37, "PBEsol": 536.45}, "shifts": [{"from": "the substrate's own line", "eV": {"r²SCAN": 1.22, "HSE06": 1.19, "PBEsol": 1.11}, "initial-state_part_in_r²SCAN_eV": 0.51, "final-state_part_in_r²SCAN_eV": 0.71}], "in_r²SCAN": {"bader_charge_without_and_with_the_hole_e": [-1.52, -0.9], "correction_for_the_hole's_images_already_included_eV": 2.41}}], "agreement_of_the_functionals": {"shifts_whose_sign_they_agree_on": 4, "shifts_whose_sign_they_disagree_on": 0, "other_shifts_within_0.1_eV_of_zero_in_one_or_more": 1, "their_mean_span": "0.07 eV, or 6% of the shifts' mean size"}, "clean_face's_top_atoms'_binding_energies_in_r²SCAN_eV": ["O bonded to 2 Zr, 0.0 Å deep: 534.21", "Zr bonded to 6 O, 1.4 Å deep: 186.75", "O bonded to 3 Zr, 0.4 Å deep: 534.88", "Zr bonded to 7 O, 1.4 Å deep: 186.50", "O bonded to 4 Zr, 2.1 Å deep: 535.05", "O bonded to 3 Zr, 0.9 Å deep: 534.73", "O bonded to 3 Zr, 2.5 Å deep: 534.99"], "structure": {"about": "In Å, with z along the outward normal. The atoms with lines are numbered, and the rest of the species and the slab's nearest atoms follow.", "cell_ang": [[11.97, 0.0, 0.0], [-4.981, 11.115, 0.0], [0.0, 0.0, 22.0]], "atoms": ["Si1 0.00 0.00 0.00", "I2 -4.06 1.21 -0.33", "I3 -1.31 -2.12 0.32", "Zr4 -4.67 0.04 -3.04", "O5 -0.05 0.54 -1.53", "H 1.38 -0.37 0.38", "H -0.61 0.96 0.93", "O -6.61 -0.47 -2.60", "O -4.28 -1.99 -3.61", "O -3.44 1.62 -3.84", "O -2.60 -0.44 -2.53", "O -5.06 -0.06 -5.21", "O -5.89 1.87 -3.19", "Zr -1.71 1.57 -2.63", "Zr 1.13 -0.27 -3.29", "O -0.60 0.78 -4.14", "O -0.11 -1.85 -2.92", "O -0.26 3.14 -2.57", "O 2.88 -0.30 -2.17", "O 2.06 1.70 -3.67", "O -2.70 3.48 -2.26", "Zr -2.18 -2.45 -2.84", "Zr -3.92 -1.91 -5.72", "Zr -7.85 1.28 -2.90", "Zr -3.77 1.55 -6.00", "Zr -4.64 3.51 -3.15", "O -2.62 -0.31 -5.91"]}, "run_times": ["the ground state of a slab in VASP, in PBEsol and then r²SCAN and then HSE06, with its answer to a field (113 atoms): 3,274 s on 16 vCPUs (AMD EPYC).", "a core hole of a slab in VASP, in PBEsol and then r²SCAN and then HSE06, 5 runs (113 atoms): 1,466 to 2,017 s each on 16 vCPUs (AMD EPYC)."]}